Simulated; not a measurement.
{"formula": "WRu2Ir", "space_group": "Ama2", "property": "orbital make-up of the electronic states", "method": {"name": "r²SCAN, with Löwdin's projections of the states", "program": "our DFT code", "known_error": "In our tests on 61 crystals, our DFT code and VASP agreed within 0.05 eV on a centre and 1 point on a share nine times in ten, but another choice of orbitals often changes a share by 10 to 60% of itself, and typically moves a centre by 0.1 eV, or by 0.3 for an early metal's d and 0.7 for a metal's p."}, "notes": ["Our DFT code projects the states on free atoms' orbitals, made orthogonal by Löwdin's method, and our own script averages over energy, so counts and shares are approximate.", "A shell's centre is the mean energy of the middle 80% of its filled states, over all its element's atoms, and its marks are the means around their 10% and 90% points. Its count includes its share of the bonds, so a formally empty shell has one too.", "Energies are from the Fermi level, and states are counted down to −12 eV, or −17 for W 5d. A shell may have gaps between its marks, so its centre is a mean and needn't be a level. Weight in a distant band can pull a mark far out, and the centre too.", "Densities of states are of both spins, and are converged to about 5%, except beside narrow peaks and in dips. Those at the Fermi level are averaged over about 0.1 eV, so beside a steep edge they take in its tail.", "The rest of the states lies in shells that aren't named, such as most elements' outer s, or in no orbital, as between the atoms. Most metals' empty p shells aren't projected on, so their neighbours' counts and shares take in part of that weight.", "These states are calculated without spin–orbit coupling, which would split Ir 5d and W 5d."], "structure": {"cell": {"a": 4.354, "b": 9.502, "c": 5.473}, "sites": [["W", "4b", 0.25, 0.1675, 0], ["Ru", "4b", 0.25, 0.1666, 0.4978], ["Ru", "4b", 0.25, 0.4159, 0.7488], ["Ir", "4b", 0.25, 0.4165, 0.2465]], "relaxed_in": "r²SCAN", "starting_structure": "a calculated one from the Open Quantum Materials Database"}, "values": {"filled_shells": {"W 5d": {"electrons_per_atom": 4.8, "centre_eV": -3.15, "lower_mark_eV": -6.0, "upper_mark_eV": -0.7}, "Ru 4d": {"electrons_per_atom": 7.2, "centre_eV": -2.93, "lower_mark_eV": -5.6, "upper_mark_eV": -0.7}, "Ir 5d": {"electrons_per_atom": 7.8, "centre_eV": -3.75, "lower_mark_eV": -6.1, "upper_mark_eV": -1.1}}, "states_at_the_fermi_level_per_eV_per_atom": 0.63, "mean_states_per_eV_per_atom_in_ranges_from_the_fermi_level": {"−1.5 to 0 eV": 1.03, "−0.3 to 0 eV": 0.67, "0 to 0.3 eV": 0.5, "0 to 1.5 eV": 0.52}, "shares_at_the_fermi_level_percent": {"Ru 4d": 61, "Ir 5d": 16, "W 5d": 12, "the rest": 11}, "states_at_the_fermi_level_per_eV_per_atom_of_its_element": {"W 5d": 0.31, "Ru 4d": 0.76, "Ir 5d": 0.39}}, "ground_state": {"method": "r²SCAN", "program": "our DFT code", "energy_above_hull_meV_per_atom": 13, "magnetic_order": "none"}, "notes_on_the_results": {"notes": ["Within 1.5 eV of the Fermi level the density of states, per eV and atom and averaged over about 0.1 eV, is highest (1.46) at the lower end of that range. Within 1.5 eV of the Fermi level it is lowest (0.41) at +0.35 eV.", "The remaining notes are on the crystal's structure and ground state.", "The crystal lies 13 meV per atom above another structure of this formula, one built by analogy with a form of WOs₂Ir, in space group Cmcm."]}, "run_times": {"this_property": ["Our DFT code, r²SCAN single point with density of states (8 atoms, 8×8×8 k-mesh, 2,940-point k-mesh for the density of states): 41 s on 16 vCPUs (AMD EPYC)."]}}